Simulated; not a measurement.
{"formula": "RuO2", "space_group": "Pa-3", "property": "Bader charges", "method": {"name": "r²SCAN, with Bader's analysis of the density", "program": "our DFT code", "known_error": "In our tests on over 100 crystals, our DFT code's and VASP's mean charges of an element differed by 0.01 e in the median, and by about 0.3 e at most, in perchlorates, where our DFT code's match a calculation with all the electrons."}, "notes": ["A Bader charge is not an oxidation state: in a salt it's usually smaller, and in an alloy it also counts how the atoms share the space.", "Our own script averages the atoms' charges, and gives any maximum of the density on a bond between two like atoms of a non-metal or metalloid to those atoms.", "Electrons between the atoms, as in an electride, count as an atom's unless the density has a maximum there.", "The remaining notes are on the crystal's structure and ground state.", "A real form can lie above another if it is made at high pressure or temperature. DFT can also misrank two forms, as r²SCAN puts rutile above anatase, and hcp Co above bcc.", "Without a U, r²SCAN can turn an insulating oxide or halide with moments into a metal.", "r²SCAN can give a metal moments that are too large, or that the real one lacks, and can choose the wrong order."], "caution": "The crystal's structure or ground state is in some doubt; see the notes after the results.", "values": {"mean_charges_e": {"Ru": 1.84, "O": -0.92}, "mean_basin_volumes_Å3": {"Ru": 10.4, "O": 9.1}}, "structure": {"cell": {"a": 4.848}, "sites": [["Ru", "4a", 0, 0, 0], ["O", "8c", 0.3503, 0.3503, 0.3503]], "relaxed_in": "r²SCAN", "starting_structure": "a calculated one from the Materials Project"}, "ground_state": {"method": "r²SCAN", "program": "our DFT code", "energy_above_hull_meV_per_atom": 74, "magnetic_order": "antiferromagnetic"}, "notes_on_the_results": {"notes": ["The remaining notes are on the crystal's structure and ground state.", "The crystal lies 74 meV per atom above another structure of this formula, a measured one (COD 9007541) in space group P4_2/mnm.", "The ground state leaves out spin–orbit coupling, which is strong on Ru, and can change or remove the moments, and with them the order and any gap."]}, "run_times": {"this_property": ["Our DFT code, r²SCAN single point with Bader charges (12 atoms, 700 k-points, spin-polarised): 64 s on 16 vCPUs (AMD EPYC)."]}}